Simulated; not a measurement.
{"formula": "Na2Mg3F8", "space_group": "C2/m", "property": "orbital make-up of the electronic states", "method": {"name": "r²SCAN, with Löwdin's projections of the states", "program": "our DFT code", "known_error": "In our tests on 61 crystals, our DFT code and VASP agreed within 0.05 eV on a centre and 1 point on a share nine times in ten, but another choice of orbitals often changes a share by 10 to 60% of itself, and typically moves a centre by 0.1 eV, or by 0.3 for an early metal's d and 0.7 for a metal's p."}, "notes": ["Our DFT code projects the states on free atoms' orbitals, made orthogonal by Löwdin's method, and our own script averages over energy, so counts and shares are approximate.", "A shell's centre is the mean energy of the middle 80% of its filled states, over all its element's atoms, and its marks are the means around their 10% and 90% points. Its count includes its share of the bonds, so a formally empty shell has one too.", "What a shell has below the lowest energy that is counted, as in the 2s bands of N, O and F, is left out, so its count can be short.", "Energies are from the valence-band top, and states are counted down to −12 eV. A shell may have gaps between its marks, so its centre is a mean and needn't be a level. Weight in a distant band can pull a mark far out, and the centre too.", "The shares of the highest filled and the lowest empty state are means over any states that are degenerate with them. Those within 0.3 eV can differ, since a flatter band nearby can outweigh that state.", "The remaining notes are on the crystal's structure and ground state.", "The gap of a halide in r²SCAN is typically 25 to 35% too narrow, by our tests."], "caution": "Some of these results are doubtful; see the notes after them.", "values": {"filled_shells": {"F 2p": {"electrons_per_atom": 5.8, "centre_eV": -1.21, "lower_mark_eV": -2.6, "upper_mark_eV": -0.2}}, "shares_within_0.3_eV_of_the_valence_band_top_percent": {"F 2p": 99, "the rest": 1}, "shares_within_0.3_eV_of_the_conduction_band_bottom_percent": {"F 2p": 1, "the rest": 99}, "shares_of_the_highest_filled_state_percent": {"F 2p": 100}, "shares_of_the_lowest_empty_state_percent": {"the rest": 100}}, "structure": {"cell": {"a": 10.961, "b": 6.09, "c": 5.143, "beta": 110.08}, "sites": [["Na", "4i", 0.2782, 0, 0.8451], ["Mg", "2a", 0, 0, 0], ["Mg", "4h", 0, 0.2611, 0.5], ["F", "4i", 0.0982, 0, 0.41], ["F", "4i", 0.3945, 0, 0.5613], ["F", "8j", 0.1055, 0.2215, 0.8934]], "relaxed_in": "r²SCAN", "starting_structure": "a calculated one from the Alexandria database"}, "ground_state": {"method": "r²SCAN", "program": "our DFT code", "energy_above_hull_meV_per_atom": 40, "magnetic_order": "none"}, "notes_on_the_results": {"notes": ["The rest of the states lies in shells that aren't named, such as most elements' outer s, or in no orbital, as between the atoms. At the conduction-band bottom it is so large that the named shells are a poor description. Most metals' empty p shells aren't projected on, so their neighbours' counts and shares take in part of that weight."]}, "run_times": {"this_property": ["Our DFT code, r²SCAN single point with density of states (13 atoms, 5×5×5 k-mesh, 1,452-point k-mesh for the density of states): 14 s on 16 vCPUs (Intel Xeon)."]}}